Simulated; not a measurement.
{"formula": "ZrMn6Sn6", "space_group": "P6/mmm", "property": "altermagnetism and spin splitting", "method": {"name": "r²SCAN", "program": "dft", "known_error": "Its classing of a given order agreed with a second analysis for all 137 antiferromagnets in our tests, so it is as sure as the calculated order and structure."}, "notes": ["The values leave out spin–orbit coupling.", "The remaining notes are on the crystal's structure and ground state.", "r²SCAN can give a metal moments that are too large, or that the real one lacks, and can choose the wrong order.", "r²SCAN's large moments on Mn made several metals' volumes over 5% too large in our tests."], "structure": {"cell": {"a": 5.562, "c": 9.138}, "sites": [["Zr", "1a", 0, 0, 0], ["Mn", "6i", 0.5, 0, 0.2453], ["Sn", "2c", "1/3", "2/3", 0], ["Sn", "2d", "1/3", "2/3", 0.5], ["Sn", "2e", 0, 0, 0.3286]], "relaxed_in": "r²SCAN", "starting_structure": "a calculated one from the Materials Project"}, "values": {"is_altermagnet": false, "largest_spin_moment_within_a_sphere_μB": 3.63, "best_other_order_less_best_altermagnet_meV_per_magnetic_atom": -128}, "measured": ["Measured: ordered moment 2.11 μB (powder, for Mn, 2 K, neutron diffraction).", "Measured: ordered moment 2.11 μB (for Mn, at 2 K, by neutron diffraction)."], "ground_state": {"method": "r²SCAN", "program": "dft", "energy_above_hull_meV_per_atom": 7, "magnetic_order": "antiferromagnetic"}, "notes_on_the_results": {"notes": ["In the calculated order, spins are parallel out to 2.78 Å, and opposed in all of the Mn–Mn pairs at 4.48 Å and in none at 4.65 Å. The real crystal's pattern can be another.", "It isn't an altermagnet, since a translation takes one spin's atoms to the other's, which makes the two spins' bands the same at every k-point. Of the orders that were searched, the best altermagnet lies 128 meV per Mn higher. That compares the best order of each sort on the structure and k-points of the search's rougher runs, and so leaves out what each gains by relaxing."]}}